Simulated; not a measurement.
{"formula": "RbCdMoF6", "space_group": "Imma", "property": "effective masses", "method": {"name": "r²SCAN+U without spin–orbit coupling or phonons, as the bare bands' conductivity masses, averaged over each edge's carriers at 300 K", "program": "The DFT code and BoltzTraP2 26.3.1"}, "notes": ["A carrier's mass is the harmonic mean over directions.", "The distance to the next band is the least at one k-point, among the states within 0.1 eV of the edge.", "The moments are held in their order, which a real crystal may have lost at 300 K. Another order, even of nearly the same energy, can halve or double a heavy mass.", "Values are capped at 50 mₑ. A heavier mass is only rough, and the interpolation's noise can make it far too light.", "These masses can depend strongly on the U, and with the same U two codes differed by a quarter in one of our tests. Real carriers in such a crystal may hop as small polarons, which are left out.", "Coordinates of k are in the reciprocal axes of the conventional cell.", "The remaining notes are on the crystal's structure and ground state.", "The gap in r²SCAN+U may be too narrow, but a U on Mo or W can also open a gap in a crystal that is really a metal.", "r²SCAN+U can choose the wrong magnetic order, or give one to a crystal that really has none."], "caution": "Some of these results are doubtful; see the notes after them.", "structure": {"cell": {"a": 7.673, "b": 7.804, "c": 11.229}, "sites": [["Rb", "4e", 0, 0.25, 0.5905], ["Cd", "4c", 0.25, 0.25, 0.25], ["Mo", "4a", 0, 0, 0], ["F", "4e", 0, 0.25, 0.3396], ["F", "4e", 0, 0.25, 0.938], ["F", "16j", 0.1977, 0.0375, 0.1203]], "relaxed_in": "r²SCAN+U (U = 2.7 eV on Mo)", "starting_structure": "a calculated one from the Alexandria database"}, "values": {"electron_mass_mₑ": 0.62, "electron_masses_by_direction_mₑ": {"along a": 0.57, "along c": 0.61, "along b": 0.71}, "electron_density_of_states_mass_mₑ": 0.62, "effective_density_of_conduction_states_at_300_K_per_cm3": 1.2e+19, "conduction_bottom_at": "Γ", "distance_to_the_next_conduction_band_of_its_spin_eV": 1.31, "hole_mass_mₑ": "over 50", "hole_masses_by_direction_mₑ": {"along c": 41, "along b": "over 50", "along a": "over 50"}, "hole_density_of_states_mass_mₑ": 21, "effective_density_of_valence_states_at_300_K_per_cm3": 2.4e+21, "valence_top_at": "zone-boundary point k = (0, 0.5, 0.5)", "distance_to_the_next_valence_band_of_its_spin_eV": 0.15}, "ground_state": {"method": "r²SCAN+U", "program": "dft", "energy_above_hull_meV_per_atom": 44, "magnetic_order": "antiferromagnetic"}, "notes_on_the_results": {"notes": ["The valence band comes within 0.02 eV of its top at Γ too.", "Holes, whose edge lies at the zone-boundary point k = (0, 0.5, 0.5): 41.3 mₑ along c, 70 along b and 90 along a, with a harmonic mean of 60. Their band comes within 0.02 eV of that edge at Γ, where the gap counts as direct. Their density-of-states mass, with all bands and valleys, is 21.0 mₑ. At the edge's own wavevector, the next band of its spin lies 0.15 eV lower. Among the states within 0.1 eV of the edge, that vertical distance is no smaller."], "on_the_method": {"known_error": "We have no test on magnets or on bands as narrow as its holes', whose masses depend strongly on the functional and the U, and whose real carriers often hop as small polarons."}}, "run_times": {"this_property": ["r²SCAN+U single point with band energies, 5 runs (18 atoms, 5×5×5 k-mesh, spin-polarised): from 12 s (bands at 56 k-points) to 59 s (bands at 113 k-points) on 16 vCPUs, summing to 3.0 min.", "BoltzTraP2, band interpolation and Boltzmann transport (18 atoms, 8 bands, 261 irreducible k-points): 5 s on 4 vCPUs (AMD EPYC).", "Together these used 49 vCPU-minutes."]}}